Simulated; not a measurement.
{"formula": "Al7BN8", "space_group": "Cm", "property": "a dopant's or impurity's charge states, levels and formation energy", "of": {"defect": "interstitial W"}, "series": ["Guests between the atoms in Al7BN8 (Cm)", "W between the atoms in different crystals"], "results": {"r²SCAN": {"method": {"name": "r²SCAN supercell at one k-point, searched from several starting structures in PBEsol, with more supplied afterwards, corrected for its size, and set against HSE06's band edges, with the energies of the states that are stable or nearly so from a larger supercell of 240 atoms", "program": "VASP 6.6.1 for the supercells and the alignment of the band edges, and our DFT code for the host's permittivities, gap in HSE06 and competing phases, with our own scripts for the search, the relaxations and the size correction", "known_error": "As it's run here, against 10 measured levels of interstitials (all in Si or Ge), this method was 0.08 eV off on average, or 7% of the gap (18% at worst), where guessing mid-gap is 27% off. Any that it didn't find in the gap (2) count as at its edge. That passed our mark. As it's run here, against 33 measured levels of 4d and 5d metals on a site (21 in Si or Ge), this method was 0.18 eV off on average, or 14% of the gap (35% at worst), and mostly too high, where guessing mid-gap is 26% off. Any that it didn't find in the gap (5) count as at its edge. That passed our mark. The tests of the method as it's run here weren't blind: the calculation, and our rules for which values count, were refined after results on those cases had been seen, though nothing was fitted to them. Formation energies were checked only for 8 interstitial 3d metals in Si, and were 0.43 eV (16%) from measured ones on average, and mostly too low.", "formation_energies": "They are VASP's, all lowered by 0.11 eV, which is our DFT code's difference from it on single points at a charge of 0, each with its own elements. That is because VASP's PAW files here are lighter. At a charge of +6 the shifted energy still lies about 0.21 eV above our DFT code's."}, "values": {"host_band_gap_in_HSE06_eV": 5.08, "stable_charges": [6, 5, 4, 1, 0, -1, -2], "further_charges_may_be_stable": true, "transition_levels": [{"charges": "+6/+5", "above_valence_band_eV": 0.26, "below_conduction_band_eV": 4.82}, {"charges": "+5/+4", "above_valence_band_eV": 0.99, "below_conduction_band_eV": 4.1}, {"charges": "+4/+1", "above_valence_band_eV": 2.13, "below_conduction_band_eV": 2.95}, {"charges": "+1/0", "above_valence_band_eV": 2.39, "below_conduction_band_eV": 2.69}, {"charges": "0/-1", "above_valence_band_eV": 4.5, "below_conduction_band_eV": 0.58}, {"charges": "-1/-2", "above_valence_band_eV": 4.78, "below_conduction_band_eV": 0.31}], "formation_energy_with_fermi_level_at_valence_band_top_eV": {"+6": -5.18, "+5": -4.92, "+4": -3.94, "+3": -1.71, "+2": 0.51, "+1": 2.46, "0": 4.85, "-1": 9.35, "-2": 14.13, "-3": 19.37, "-4": 25.12}, "formation_energy_with_fermi_level_in_mid_gap_eV": 4.85, "growth_for_these_energies": {"favours_the_defect": "most", "chemical_potentials_from_elements_at_0_K_eV": {"W": 0.0}, "in_equilibrium_with": ["elemental W"]}, "unpaired_electrons": {"+6": 0, "+5": 1, "+4": 2, "+1": 1, "0": 0, "-1": 1, "-2": 2}, "capture_of_a_carrier": {"charge_before": 1, "captures": "electron", "zero_phonon_line_eV": 2.69, "relaxation_energy_eV": 0.75, "mean_phonon_energy_meV": 100, "huang_rhys_factor": 7.5, "classical_barrier_to_nonradiative_capture_eV": 1.26, "emission_peak_if_radiative_eV": 1.94, "emission_width_at_300_K_eV": 0.66}}, "bader_charges": {"method": "Bader's partition of r²SCAN's density in our DFT code, on VASP's structures and spins, in units of e. They are usually much smaller than formal charges.", "by_the_cell's_charge": {"+6": {"guest": 2.63, "nearest_neighbours": [{"element": "N", "count": 4, "mean_charge": -1.97, "in_the_perfect_crystal": -2.41}]}, "+5": {"guest": 2.37, "nearest_neighbours": [{"element": "N", "count": 4, "mean_charge": -2.09, "in_the_perfect_crystal": -2.41}]}, "+4": {"guest": 2.06, "nearest_neighbours": [{"element": "N", "count": 4, "mean_charge": -2.19, "in_the_perfect_crystal": -2.41}]}, "+1": {"guest": 1.65, "nearest_neighbours": [{"element": "B", "count": 1, "mean_charge": 0.54, "in_the_perfect_crystal": 2.16}, {"element": "N", "count": 3, "mean_charge": -2.17, "in_the_perfect_crystal": -2.4}]}, "0": {"guest": 1.35, "nearest_neighbours": [{"element": "B", "count": 1, "mean_charge": 0.34, "in_the_perfect_crystal": 2.16}, {"element": "N", "count": 3, "mean_charge": -2.23, "in_the_perfect_crystal": -2.4}]}, "−1": {"guest": 1.26, "nearest_neighbours": [{"element": "B", "count": 1, "mean_charge": -0.26, "in_the_perfect_crystal": 2.16}, {"element": "N", "count": 3, "mean_charge": -2.29, "in_the_perfect_crystal": -2.41}]}, "−2": {"guest": 1.1, "nearest_neighbours": [{"element": "B", "count": 1, "mean_charge": -0.69, "in_the_perfect_crystal": 2.16}, {"element": "N", "count": 3, "mean_charge": -2.33, "in_the_perfect_crystal": -2.41}]}}}, "second_code": {"method": "Our DFT code repeated the stable states in r²SCAN as single points on VASP's structures and spins, with its own PAW files and its own energies of the elements. It then searched each for a lower electronic state, with the spin free and the atoms held. The structures, the band edges, any change in a larger supercell and any hydrogen-like estimate are taken from the first calculation, so those aren't checked.", "levels_above_valence_band": {"(+6/+5)": {"VASP_eV": 0.26, "dft_eV": 0.34, "difference_as_percent_of_the_gap": 1.5}, "(+5/+4)": {"VASP_eV": 0.99, "dft_eV": 1.05, "difference_as_percent_of_the_gap": 1.2}, "(+4/+1)": {"VASP_eV": 2.13, "dft_eV": 2.15, "difference_as_percent_of_the_gap": 0.4}, "(+1/0)": {"VASP_eV": 2.39, "dft_eV": 2.41, "difference_as_percent_of_the_gap": 0.3}, "(0/−1)": {"VASP_eV": 4.5, "dft_eV": 4.48, "difference_as_percent_of_the_gap": -0.5}, "(−1/−2)": {"VASP_eV": 4.78, "dft_eV": 4.77, "difference_as_percent_of_the_gap": -0.2}}, "formation_energy_from_the_elements_in_mid_gap": {"VASP_eV": 4.96, "dft_eV": 4.85, "difference_as_percent": -2.2}, "search_by_charge": {"+6": "It found no state more than 0.05 eV lower.", "+5": "It found no state more than 0.05 eV lower.", "+4": "It found no state more than 0.05 eV lower.", "+1": "It found no state more than 0.05 eV lower.", "0": "It found no state more than 0.05 eV lower.", "−1": "It found no state more than 0.05 eV lower.", "−2": "It found no state more than 0.05 eV lower."}}, "g0w0": {"method": "Our DFT code ran G₀W₀ from r²SCAN, without spin–orbit coupling, on the host's own cell, with a k-mesh of 3×3×3, and on the defect's closed shells, with the supercell's 96 sites and one k-point. A closed shell's quasiparticle gives the level with the atoms held, and our own code corrects that for the cell's size, taking its charge as a point. VASP's energy of the relaxation that follows is added where an electron leaves, and subtracted where one arrives. A level that takes several electrons at once is the mean of its steps. These levels weren't converged in the cell's size or checked against measurements, and a d or f level can depend strongly on the functional from which G₀W₀ starts.", "host's_gap_eV": 5.84, "levels": {"(+6/+5)": {"r²SCAN's_level_as_percent_of_HSE06's_gap": 5, "G₀W₀'s_level_above_its_valence_band_eV": 0.41, "as_percent_of_its_gap": 7, "steps": [{"from_charge": 6, "to_charge": 5, "G₀W₀'s_level_with_the_atoms_held_eV": 1.07, "r²SCAN's_relaxation_energy_eV": 0.67, "change_in_a_larger_supercell_eV": 0.01}]}, "(+1/0)": {"r²SCAN's_level_as_percent_of_HSE06's_gap": 47, "G₀W₀'s_level_above_its_valence_band_eV": 2.64, "as_percent_of_its_gap": 45, "steps": [{"from_charge": 0, "to_charge": 1, "G₀W₀'s_level_with_the_atoms_held_eV": 2.02, "r²SCAN's_relaxation_energy_eV": 0.67, "change_in_a_larger_supercell_eV": -0.05}]}, "(0/−1)": {"r²SCAN's_level_as_percent_of_HSE06's_gap": 88, "G₀W₀'s_level_above_its_valence_band_eV": 4.78, "as_percent_of_its_gap": 82, "steps": [{"from_charge": 0, "to_charge": -1, "G₀W₀'s_level_with_the_atoms_held_eV": 5.62, "r²SCAN's_relaxation_energy_eV": 0.79, "change_in_a_larger_supercell_eV": -0.04}]}}}}, "HSE06": {"method": {"name": "HSE06 supercell at one k-point, with the atoms relaxed from where r²SCAN left them after a search in PBEsol, and from the structures that were supplied afterwards, and corrected for its size, with r²SCAN's changes of energy in a larger supercell of 240 atoms", "program": "Our DFT code, after the semilocal runs in VASP 6.6.1, with our own scripts for the search, the relaxations and the size correction", "known_error": "As it's run here, against 9 measured levels of interstitials (all in Si or Ge), this method was 0.13 eV off on average, or 12% of the gap (28% at worst), where guessing mid-gap is 26% off. Any that it didn't find in the gap (2) count as at its edge. That missed our pass mark, since it lacked over a fifth of the levels. It gave no value for 1 more. As it's run here, against 33 measured levels of 4d and 5d metals on a site (21 in Si or Ge), this method was 0.12 eV off on average, or 10% of the gap (32% at worst), and mostly too high, where guessing mid-gap is 26% off. Any that it didn't find in the gap (6) count as at its edge. That passed our mark. The tests of the method as it's run here weren't blind: the calculation, and our rules for which values count, were refined after results on those cases had been seen, though nothing was fitted to them."}, "values": {"host_band_gap_eV": 5.04, "stable_charges": [6, 5, 4, 1, 0, -1, -2, -3], "further_charges_may_be_stable": true, "transition_levels": [{"charges": "+6/+5", "above_valence_band_eV": 0.14, "below_conduction_band_eV": 4.9}, {"charges": "+5/+4", "above_valence_band_eV": 0.81, "below_conduction_band_eV": 4.24}, {"charges": "+4/+1", "above_valence_band_eV": 2.15, "below_conduction_band_eV": 2.9}, {"charges": "+1/0", "above_valence_band_eV": 2.28, "below_conduction_band_eV": 2.76}, {"charges": "0/-1", "above_valence_band_eV": 4.38, "below_conduction_band_eV": 0.67}, {"charges": "-1/-2", "above_valence_band_eV": 4.61, "below_conduction_band_eV": 0.43}, {"charges": "-2/-3", "above_valence_band_eV": 5.03, "below_conduction_band_eV": 0.01}], "capture_of_a_carrier": {"charge_before": 1, "captures": "electron", "zero_phonon_line_eV": 2.76, "relaxation_energy_eV": 0.76, "mean_phonon_energy_meV": 103, "huang_rhys_factor": 7.4, "classical_barrier_to_nonradiative_capture_eV": 1.31, "emission_peak_if_radiative_eV": 2.0, "emission_width_at_300_K_eV": 0.67}}}, "DD-RSH-CAM": {"method": {"name": "DD-RSH-CAM supercell at one k-point, with the atoms relaxed from where r²SCAN left them after a search in PBEsol, and from the structures that were supplied afterwards, and corrected for its size, with r²SCAN's changes of energy in a larger supercell of 240 atoms", "program": "Our DFT code, after the semilocal runs in VASP 6.6.1, with our own scripts for the search, the relaxations and the size correction", "known_error": "As it's run here, against 9 measured levels of interstitials (all in Si or Ge), this method was 0.23 eV off on average, or 20% of the gap (54% at worst), and mostly too high, where guessing mid-gap is 26% off. Any that it didn't find in the gap (2) count as at its edge. That missed our pass mark, since it lacked over a fifth of the levels. It gave no value for 1 more. As it's run here, against 31 measured levels of 4d and 5d metals on a site (21 in Si or Ge), this method was 0.17 eV off on average, or 13% of the gap (32% at worst), and mostly too high, where guessing mid-gap is 25% off. Any that it didn't find in the gap (6) count as at its edge. That passed our mark. It gave no value for 2 more. The tests of the method as it's run here weren't blind: the calculation, and our rules for which values count, were refined after results on those cases had been seen, though nothing was fitted to them."}, "values": {"host_band_gap_eV": 5.89, "stable_charges": [6, 5, 4, 1, 0, -1, -2, -3], "transition_levels": [{"charges": "+6/+5", "above_valence_band_eV": 0.58, "below_conduction_band_eV": 5.32}, {"charges": "+5/+4", "above_valence_band_eV": 1.26, "below_conduction_band_eV": 4.63}, {"charges": "+4/+1", "above_valence_band_eV": 2.81, "below_conduction_band_eV": 3.08}, {"charges": "+1/0", "above_valence_band_eV": 2.87, "below_conduction_band_eV": 3.02}, {"charges": "0/-1", "above_valence_band_eV": 5.01, "below_conduction_band_eV": 0.88}, {"charges": "-1/-2", "above_valence_band_eV": 5.17, "below_conduction_band_eV": 0.72}, {"charges": "-2/-3", "above_valence_band_eV": 5.52, "below_conduction_band_eV": 0.37}], "capture_of_a_carrier": {"charge_before": 1, "captures": "electron", "zero_phonon_line_eV": 3.02, "relaxation_energy_eV": 0.79, "mean_phonon_energy_meV": 103, "huang_rhys_factor": 7.7, "classical_barrier_to_nonradiative_capture_eV": 1.57, "emission_peak_if_radiative_eV": 2.23, "emission_width_at_300_K_eV": 0.69}}}}, "agreement": "The functionals r²SCAN, HSE06 and DD-RSH-CAM agree that this defect can turn positive (a donor level) or negative (an acceptor level), but not on its charges: in r²SCAN it is stable at a charge of +6, +5, +4, +1, 0, −1 and −2; in HSE06 and DD-RSH-CAM at +6, +5, +4, +1, 0, −1, −2 and −3. A level counts here however deep it is, and needn't dope the crystal. Further charges may be stable in r²SCAN and HSE06. Of the levels that can be compared, (+6/+5) differs most: r²SCAN, HSE06 and DD-RSH-CAM put it 5%, 3% and 10% of the way up their gaps, and differ by 7% of the gap. These results aren't independent: they share the structures that were supplied, the hybrids otherwise start from r²SCAN's structures and spins, or from each other's, and try no other charge, and r²SCAN takes HSE06's band edges.", "formation_energy_from_the_elements_in_mid_gap": {"about": "The guest comes from its element at 0 K, and any atom that it replaces returns to its own, so no compound limits their chemical potentials. The Fermi level is in the middle of HSE06's gap, and each method has its own lowest charge there. The elements have r²SCAN's structures and magnetic orders in each method, but for weak moments and moves worth under 0.05 eV, and any change that r²SCAN found in a larger supercell is added in each. Unless it's noted otherwise, the r²SCAN and rev-vdW-DF2 values are VASP's, shifted by our DFT code's difference from it on single points in r²SCAN. The HSE06 value comes from the same code and supercells as its levels, with no dispersion forces. The rev-vdW-DF2 value comes from single points in VASP on r²SCAN's structures and spins, at each charge within 0.5 eV of the lowest in r²SCAN. HSE06's and rev-vdW-DF2's formation energies haven't been checked against measurements. HSE06's value rests on elemental W, and a hybrid is poorly suited to a metal with partly filled d bands.", "r²SCAN": {"program": "VASP, shifted towards our DFT code", "charge": 0, "energy_eV": 4.85}, "HSE06": {"program": "our DFT code", "charge": 0, "energy_eV": 4.81, "by_charge_with_fermi_level_at_valence_band_top_eV": {"+6": -4.87, "+5": -4.72, "+4": -3.92, "+1": 2.53, "0": 4.81, "−1": 9.19, "−2": 13.8, "−3": 18.83}}, "rev-vdW-DF2": {"program": "VASP, shifted towards our DFT code", "charge": 0, "energy_eV": 5.14}, "agreement": {"on_the_sign": "they agree", "spread_eV": 0.33, "spread_as_percent_of_the_mean_size": 7}}, "explaining_quantities": {"about": "These are for the first supercell, and the charges that came out stable, except those whose energy is only an estimate. Each functional relaxes from the last one's structure, and stops once it's predicted to gain under 8 meV more (16 in r²SCAN, after its first step), so distances may be a few hundredths of an Å off its own minimum, or still the last one's. One k-point can split bonds that should be equal, by as much as 6% for a soft centre in a narrow gap, and so a splitting of that size doesn't show a real distortion. A guest's move off its site may be false too. Orbitals are Kohn–Sham ones at the supercell's one k-point, which misses the band edges, and count from that functional's own valence-band top with no correction for the cell's charge, so they aren't transition levels. The nearest atoms needn't all be bonded.", "host_band_edges_on_r²SCAN's_structure_with_the_mean_potentials_aligned": {"r²SCAN": {"valence_band_top_eV": 0.0, "conduction_band_bottom_eV": 4.35}, "HSE06": {"valence_band_top_eV": -0.65, "conduction_band_bottom_eV": 4.43}}, "host_static_permittivity_in_r²SCAN_principal_values": [8.9, 9.5, 9.6], "r²SCAN": {"moments_and_shares": "within VASP's atomic spheres", "by_charge": {"+6": {"nearest_atoms_Å": {"N": [1.86, 1.87, 1.87, 1.95]}, "largest_move_of_a_host_atom_Å": 3.54, "the_cell's_moment_μB": 0, "highest_filled_orbital": {"eV": -0.42, "percent_on_the_guest": 0}, "lowest_empty_orbital": {"eV": 1.71, "percent_on_the_guest": 70}}, "+5": {"nearest_atoms_Å": {"N": [1.9, 1.9, 1.99, 2.03]}, "largest_move_of_a_host_atom_Å": 3.54, "the_cell's_moment_μB": 1, "moment_on_the_guest_μB": 0.75, "highest_filled_orbital": {"eV": 1.16, "percent_on_the_guest": 69}, "lowest_empty_orbital": {"eV": 2.03, "percent_on_the_guest": 74}}, "+4": {"nearest_atoms_Å": {"N": [1.98, 1.98, 2.04, 2.08]}, "largest_move_of_a_host_atom_Å": 3.57, "the_cell's_moment_μB": 2, "moment_on_the_guest_μB": 1.52, "highest_filled_orbital": {"eV": 1.75, "percent_on_the_guest": 74}, "lowest_empty_orbital": {"eV": 3.02, "percent_on_the_guest": 71}}, "+1": {"nearest_atoms_Å": {"B": [1.89], "N": [1.97, 1.98, 2.04]}, "largest_move_of_a_host_atom_Å": 1.23, "the_cell's_moment_μB": 1, "moment_on_the_guest_μB": 0.49, "highest_filled_orbital": {"eV": 1.53, "percent_on_the_guest": 58}, "lowest_empty_orbital": {"eV": 2.24, "percent_on_the_guest": 60}}, "0": {"nearest_atoms_Å": {"B": [1.83], "N": [2.02, 2.03, 2.03]}, "largest_move_of_a_host_atom_Å": 1.22, "the_cell's_moment_μB": 0, "highest_filled_orbital": {"eV": 1.8, "percent_on_the_guest": 58}, "lowest_empty_orbital": {"eV": 4.16, "percent_on_the_guest": 71}}, "-1": {"nearest_atoms_Å": {"B": [1.85], "N": [2.06, 2.06, 2.13]}, "largest_move_of_a_host_atom_Å": 1.68, "the_cell's_moment_μB": 1, "moment_on_the_guest_μB": 0.81, "highest_filled_orbital": {"eV": 2.95, "percent_on_the_guest": 75}, "lowest_empty_orbital": {"eV": 4.0, "percent_on_the_guest": 59}}, "-2": {"nearest_atoms_Å": {"B": [1.89], "N": [2.14, 2.14, 2.14]}, "largest_move_of_a_host_atom_Å": 1.81, "the_cell's_moment_μB": 2, "moment_on_the_guest_μB": 1.26, "highest_filled_orbital": {"eV": 3.28, "percent_on_the_guest": 60}, "lowest_empty_orbital": {"eV": 4.09, "percent_on_the_guest": 66}}}}, "HSE06": {"moments_and_shares": "Hirshfeld's and Voronoi's, in our DFT code", "by_charge": {"+6": {"nearest_atoms_Å": {"N": [1.85, 1.87, 1.87, 1.93]}, "largest_move_of_a_host_atom_Å": 3.53, "the_cell's_moment_μB": 0, "highest_filled_orbital": {"eV": -0.45, "percent_on_the_guest": 0}, "lowest_empty_orbital": {"eV": 2.74, "percent_on_the_guest": 46}}, "+5": {"nearest_atoms_Å": {"N": [1.9, 1.9, 1.98, 2.01]}, "largest_move_of_a_host_atom_Å": 3.53, "the_cell's_moment_μB": 1, "moment_on_the_guest_μB": 0.68, "highest_filled_orbital": {"eV": 1.2, "percent_on_the_guest": 49}, "lowest_empty_orbital": {"eV": 3.06, "percent_on_the_guest": 53}}, "+4": {"nearest_atoms_Å": {"N": [1.98, 1.98, 2.02, 2.09]}, "largest_move_of_a_host_atom_Å": 3.56, "the_cell's_moment_μB": 2, "moment_on_the_guest_μB": 1.39, "highest_filled_orbital": {"eV": 1.74, "percent_on_the_guest": 54}, "lowest_empty_orbital": {"eV": 3.96, "percent_on_the_guest": 40}}, "+1": {"nearest_atoms_Å": {"B": [1.9], "N": [1.96, 1.98, 2.03, 2.36]}, "largest_move_of_a_host_atom_Å": 1.24, "the_cell's_moment_μB": 1, "moment_on_the_guest_μB": 0.49, "highest_filled_orbital": {"eV": 1.7, "percent_on_the_guest": 35}, "lowest_empty_orbital": {"eV": 3.17, "percent_on_the_guest": 33}}, "0": {"nearest_atoms_Å": {"B": [1.84], "N": [2.02, 2.03, 2.03]}, "largest_move_of_a_host_atom_Å": 1.24, "the_cell's_moment_μB": 0, "highest_filled_orbital": {"eV": 1.94, "percent_on_the_guest": 35}, "lowest_empty_orbital": {"eV": 5.01, "percent_on_the_guest": 39}}, "-1": {"nearest_atoms_Å": {"B": [1.85], "N": [2.06, 2.06, 2.12]}, "largest_move_of_a_host_atom_Å": 1.68, "the_cell's_moment_μB": 1, "moment_on_the_guest_μB": 0.74, "highest_filled_orbital": {"eV": 3.02, "percent_on_the_guest": 49}, "lowest_empty_orbital": {"eV": 4.79, "percent_on_the_guest": 31}}, "-2": {"nearest_atoms_Å": {"B": [1.88], "N": [2.13, 2.14, 2.14]}, "largest_move_of_a_host_atom_Å": 1.82, "the_cell's_moment_μB": 2, "moment_on_the_guest_μB": 1.26, "highest_filled_orbital": {"eV": 3.51, "percent_on_the_guest": 37}, "lowest_empty_orbital": {"eV": 4.93, "percent_on_the_guest": 37}}, "-3": {"nearest_atoms_Å": {"B": [1.9], "N": [2.16, 2.21, 2.21]}, "largest_move_of_a_host_atom_Å": 1.85, "the_cell's_moment_μB": 3, "moment_on_the_guest_μB": 1.84, "highest_filled_orbital": {"eV": 3.44, "percent_on_the_guest": 37}, "lowest_empty_orbital": {"eV": 5.35, "percent_on_the_guest": 29}}}}, "DD-RSH-CAM": {"moments_and_shares": "Hirshfeld's and Voronoi's, in our DFT code", "by_charge": {"+6": {"nearest_atoms_Å": {"N": [1.85, 1.87, 1.87, 1.92]}, "largest_move_of_a_host_atom_Å": 3.52, "the_cell's_moment_μB": 0, "highest_filled_orbital": {"eV": -0.47, "percent_on_the_guest": 0}, "lowest_empty_orbital": {"eV": 3.67, "percent_on_the_guest": 46}}, "+5": {"nearest_atoms_Å": {"N": [1.9, 1.9, 1.98, 2.01]}, "largest_move_of_a_host_atom_Å": 3.52, "the_cell's_moment_μB": 1, "moment_on_the_guest_μB": 0.71, "highest_filled_orbital": {"eV": 1.07, "percent_on_the_guest": 48}, "lowest_empty_orbital": {"eV": 3.98, "percent_on_the_guest": 53}}, "+4": {"nearest_atoms_Å": {"N": [1.98, 1.98, 2.03, 2.08]}, "largest_move_of_a_host_atom_Å": 3.55, "the_cell's_moment_μB": 2, "moment_on_the_guest_μB": 1.44, "highest_filled_orbital": {"eV": 1.58, "percent_on_the_guest": 54}, "lowest_empty_orbital": {"eV": 4.99, "percent_on_the_guest": 39}}, "+1": {"nearest_atoms_Å": {"B": [1.9], "N": [1.96, 1.98, 2.04, 2.36]}, "largest_move_of_a_host_atom_Å": 1.24, "the_cell's_moment_μB": 1, "moment_on_the_guest_μB": 0.53, "highest_filled_orbital": {"eV": 1.86, "percent_on_the_guest": 36}, "lowest_empty_orbital": {"eV": 4.18, "percent_on_the_guest": 32}}, "0": {"nearest_atoms_Å": {"B": [1.84], "N": [2.02, 2.03, 2.03]}, "largest_move_of_a_host_atom_Å": 1.23, "the_cell's_moment_μB": 0, "highest_filled_orbital": {"eV": 2.09, "percent_on_the_guest": 36}, "lowest_empty_orbital": {"eV": 6.0, "percent_on_the_guest": 37}}, "-1": {"nearest_atoms_Å": {"B": [1.85], "N": [2.06, 2.06, 2.13]}, "largest_move_of_a_host_atom_Å": 1.68, "the_cell's_moment_μB": 1, "moment_on_the_guest_μB": 0.79, "highest_filled_orbital": {"eV": 3.08, "percent_on_the_guest": 46}, "lowest_empty_orbital": {"eV": 5.75, "percent_on_the_guest": 30}}, "-2": {"nearest_atoms_Å": {"B": [1.88], "N": [2.14, 2.15, 2.15]}, "largest_move_of_a_host_atom_Å": 1.83, "the_cell's_moment_μB": 2, "moment_on_the_guest_μB": 1.34, "highest_filled_orbital": {"eV": 3.64, "percent_on_the_guest": 38}, "lowest_empty_orbital": {"eV": 5.88, "percent_on_the_guest": 36}}, "-3": {"nearest_atoms_Å": {"B": [1.9], "N": [2.18, 2.23, 2.23]}, "largest_move_of_a_host_atom_Å": 1.89, "the_cell's_moment_μB": 3, "moment_on_the_guest_μB": 1.96, "highest_filled_orbital": {"eV": 3.5, "percent_on_the_guest": 38}, "lowest_empty_orbital": {"eV": 6.3, "percent_on_the_guest": 28}}}}}, "structure": {"host": {"relaxed_in": "r²SCAN", "relaxed_by": "our DFT code", "cell": {"a": 9.766, "b": 6.092, "c": 7.183, "beta": 132.7}, "sites": [["Al", "2a", 0, 0, 0], ["Al", "2a", 0.0951, 0, 0.6771], ["Al", "2a", 0.5158, 0, 0.004], ["Al", "4b", 0.2637, 0.2519, 0.5113], ["Al", "4b", 0.3422, 0.2447, 0.1726], ["B", "2a", 0.5887, 0, 0.6741], ["N", "2a", 0.3234, 0, 0.0039], ["N", "2a", 0.4203, 0, 0.671], ["N", "2a", 0.7938, 0, 0.9766], ["N", "2a", 0.9055, 0, 0.6749], ["N", "4b", 0.0727, 0.2707, 0.5221], ["N", "4b", 0.1504, 0.2458, 0.1743]], "starting_structure": "an ordered model of a disordered alloy, made by putting other elements into a structure from the Materials Project or the Crystallography Open Database and relaxing it with the learned potential PET-OMat"}, "defect_in_r²SCAN": {"supercell_vectors_Å": [[9.766, 0.0, 0.005], [4.883, -9.137, 0.003], [-0.018, 0.0, -10.558]], "the_16_nearest_atoms_from_the_guest_by_charge_Å": {"+6": [["N", -1.86, 0.0, -0.01], ["N", 0.45, 1.57, -0.91], ["N", 0.45, -1.57, -0.91], ["N", 0.46, 0.0, 1.9], ["N", 2.78, 0.0, -0.05], ["Al", 2.46, 1.6, -0.93], ["Al", 2.46, -1.6, -0.93], ["Al", 2.54, 0.0, 1.75], ["Al", -2.61, 0.0, 1.82], ["Al", -0.19, 1.56, -2.77], ["Al", -0.2, -1.57, -2.78], ["Al", -0.18, 3.21, 0.01], ["Al", -0.17, -3.21, 0.01], ["Al", -0.28, -1.84, 2.66], ["Al", -0.28, 1.84, 2.66], ["Al", -2.68, 1.61, -0.92]], "+5": [["N", 0.36, 1.65, -0.87], ["N", 0.36, -1.65, -0.87], ["N", -1.99, 0.0, 0.05], ["N", 0.35, 0.0, 2.0], ["N", 2.62, 0.0, 0.01], ["Al", 2.34, -1.62, -0.88], ["Al", 2.34, 1.61, -0.88], ["Al", 2.39, 0.0, 1.82], ["Al", -0.3, -1.57, -2.7], ["Al", -0.3, 1.57, -2.7], ["Al", -0.29, 3.21, 0.06], ["Al", -0.29, -3.21, 0.06], ["Al", -0.38, -1.79, 2.69], ["Al", -0.38, 1.79, 2.69], ["Al", -2.69, 0.0, 1.83], ["Al", -2.75, 1.56, -0.83]], "+4": [["N", 0.36, 1.69, -0.95], ["N", 0.36, -1.7, -0.95], ["N", 0.3, 0.0, 2.02], ["N", -2.08, 0.0, 0.02], ["N", 2.59, 0.0, -0.03], ["Al", 2.33, 0.0, 1.78], ["Al", 2.27, 1.62, -0.92], ["Al", 2.28, -1.62, -0.92], ["Al", -0.33, 1.57, -2.71], ["Al", -0.33, -1.57, -2.71], ["Al", -0.31, 3.19, 0.01], ["Al", -0.31, -3.19, 0.01], ["Al", -0.41, 1.77, 2.65], ["Al", -0.41, -1.77, 2.65], ["Al", -2.72, 0.0, 1.78], ["Al", -2.77, 1.55, -0.85]], "+1": [["B", -1.89, 0.01, -0.07], ["N", 0.2, 1.73, -0.91], ["N", 0.2, -1.75, -0.91], ["N", 0.12, -0.01, 2.03], ["N", 2.38, -0.01, 0.08], ["Al", 1.99, -0.01, 1.94], ["Al", 2.13, -1.64, -0.85], ["Al", 2.14, 1.62, -0.85], ["Al", -0.64, 1.53, -2.61], ["Al", -0.64, -1.55, -2.61], ["Al", -0.63, 3.1, 0.07], ["Al", -0.62, -3.12, 0.07], ["Al", -0.62, 1.55, 2.77], ["Al", -0.62, -1.57, 2.77], ["N", -3.25, 0.0, -0.01], ["N", -0.01, -0.01, -3.43]], "0": [["B", -1.83, 0.0, -0.07], ["N", 0.19, 0.0, 2.01], ["N", 0.28, -1.75, -0.99], ["N", 0.28, 1.75, -0.99], ["N", 2.48, 0.0, 0.02], ["Al", 2.06, 0.0, 1.87], ["Al", 2.17, -1.61, -0.91], ["Al", 2.17, 1.62, -0.91], ["Al", -0.57, -1.54, -2.65], ["Al", -0.58, 1.54, -2.65], ["Al", -0.57, -3.08, 0.0], ["Al", -0.56, 3.08, 0.0], ["Al", -0.56, -1.56, 2.71], ["Al", -0.56, 1.56, 2.71], ["N", -3.23, 0.0, -0.07], ["N", 0.06, -3.02, 1.74]], "-1": [["B", 0.23, 0.0, 1.84], ["N", 0.57, 1.79, -0.85], ["N", 0.57, -1.79, -0.85], ["N", -2.13, 0.0, 0.1], ["N", 2.88, 0.0, 0.16], ["Al", 2.44, -1.59, -0.71], ["Al", 2.44, 1.59, -0.71], ["Al", -0.12, 1.58, -2.59], ["Al", -0.12, -1.58, -2.59], ["Al", 2.31, 0.0, 1.99], ["Al", -2.43, 0.0, 1.93], ["Al", -0.11, 3.12, 0.23], ["Al", -0.11, -3.12, 0.23], ["Al", -2.62, 1.57, -0.7], ["Al", -2.62, -1.57, -0.7], ["N", 0.62, 0.0, 3.22]], "-2": [["B", 0.22, 0.0, 1.87], ["N", 0.55, 1.83, -0.95], ["N", 0.55, -1.83, -0.95], ["N", -2.14, 0.0, 0.02], ["N", 2.84, 0.0, 0.05], ["Al", 2.27, 0.0, 1.87], ["Al", 2.39, -1.6, -0.81], ["Al", 2.39, 1.6, -0.81], ["Al", -2.43, 0.0, 1.85], ["Al", -0.15, 1.53, -2.64], ["Al", -0.15, -1.54, -2.64], ["Al", -0.15, 3.12, 0.14], ["Al", -0.15, -3.12, 0.14], ["Al", -2.65, -1.56, -0.78], ["Al", -2.65, 1.56, -0.78], ["N", 0.61, 0.0, 3.28]]}}}, "notes": {"on all the methods": ["Charges from +6 to −4 were calculated, in a supercell of 96 atoms whose images lie 9.8 Å apart. There, at one mean-value k-point, away from Γ, VASP relaxed 301 defect structures with PBEsol, and then, with r²SCAN, the best at each charge that the defect held. A relaxation stops, often at its first step in the second functional, once it is predicted to gain under 4 meV more in the first or 8 meV in the second (16 after its first step), and that gain is counted. One that runs out of steps may have up to 50 meV left. The size correction (after Kumagai and Oba) uses a static permittivity of 8.9 to 9.6 by axis. Of the structures in PBEsol, 132 began from random places, at charges of +6, +5, +4, +3, +2, +1, 0, −1, −2, −3 and −4, and three of these came to no usable end. Where PBEsol left other forms near the best there, the lowest few were relaxed in r²SCAN too. Last, 14 in PBEsol began from the best structure of a nearby charge, which led to a lower state at a charge of −2 and −3. That stage, with its finds carried to nearby charges, lowered the first supercell's own state by 0.20 eV at +2, 0.23 eV at 0, 0.74 eV at −2 and 0.44 eV at −3. After all that, five more structures were supplied, since other runs of ours suggested a lower state or a further stable charge. At +6, +5 and +4 there were three that we had reached by relaxations, at this charge or others, from a starting structure with the guest in a host atom's place and that atom beside it. At +3 and +2 there were two that we had reached by relaxations, at this charge or others, from a structure that our searches by DFT had found for another guest in this crystal. Each was relaxed in r²SCAN in the first supercell and, if it was sound there, in the larger one, which decides. That lowered r²SCAN's own state by 2.02 eV at +6, 1.94 eV at +5, 2.29 eV at +4, 1.42 eV at +3 and 0.16 eV at +2. Each form that we had reached so was also tried in PBEsol at any nearby charge where it seemed promising, and only the best were supplied.", "But for what was supplied, only its likeliest places and some random ones were calculated, so a lower one may have been missed.", "A guest that takes a host atom's site, and leaves that atom between the others, can count as this defect too, but the search often misses such forms. The values aren't compared with those of the two as separate defects, which may cost less.", "Only the nearest neighbours are listed, so longer bonds may be left out.", "Every value leaves out spin–orbit coupling, which in r²SCAN hardly changes the host's gap. It is strong in the 5d shell of W, so any level or spin that involves that shell is less sure.", "The host was relaxed with its symmetry kept. On a coarser k-mesh that both codes took, VASP's gap with the supercell's PAW files differs from our DFT code's in HSE06 by −0.005 eV (−0.1%), and in DD-RSH-CAM by −0.019 eV (−0.3%).", "DD-RSH-CAM's share of exact exchange comes from the electronic permittivity in r²SCAN, and wasn't made self-consistent. Fitted to the screening in the random-phase approximation on r²SCAN's bands, its inverse range is 1.45 Å⁻¹.", "The search can still miss a lower structure. In 91 settled defects of a random sample, twelve further random starting structures at each charge that they held lowered the least energy at some Fermi level by over 0.1 eV in 11, in r²SCAN's first supercell. The median of those falls was 0.4 eV (17% of the gap), and the largest 1.9 eV. Counting unstable charges too, 27 of 424 states fell by over 0.1 eV. This record's values include no such further random structures.", "At a charge of +2, 0 and −3, the search's last stage replaced its earlier state, for a gain of under 0.5 eV. That earlier state could still be the lower in a larger supercell or a hybrid.", "To scale any error here, 0.1 eV is 2% of this crystal's gap in HSE06. The tests and other runs of ours that the methods' notes cite mostly used earlier builds of the programs."], "on r²SCAN": ["Aligned by the mean electrostatic potential, HSE06's valence-band top lies 0.65 eV below r²SCAN's, and its conduction-band bottom 0.08 eV above r²SCAN's, whose gap is 4.35 eV with the supercell's settings. Unless it is said below, a deep level stays put while those edges move, so its depth changes by that edge's shift.", "With r²SCAN, VASP also relaxed the states that are stable or nearly so in a larger supercell, of 240 atoms whose images lie 14.4 Å apart, and corrected them likewise. That changed their energies by −0.10 eV at +6, −0.09 eV at +5, +0.02 eV at +4, +0.02 eV at +3, −0.03 eV at +2, −0.01 eV at +1, −0.07 eV at 0, −0.11 eV at −1, −0.08 eV at −2 and −0.02 eV at −3. The results include those changes, while the structures and the relaxation that follows a capture are the first cell's. Any other charge takes the change of the nearest one that was repeated. Counting from the valence-band top, the first cell alone gave (+6/+5) at 0.25 eV; (+5/+4) at 0.88 eV; (+4/+1) at 2.14 eV; (+1/0) at 2.44 eV; (0/−1) at 4.54 eV; (−1/−2) at 4.75 eV. A still larger cell might move (+5/+4) by up to as much again, either way.", "The level (+4/+1) takes more than one electron at once (negative U), and there the charge +3 lies 0.09 eV higher and +2 lies 0.18 eV higher.", "At a charge of +4, with two unpaired electrons and 87% of the atoms' spin on one W, it has 4 N at 1.98 to 2.08 Å, and one B atom has moved 3.6 Å away from it. At a charge of +5, with one unpaired electron and 86% of the atoms' spin on one W, it has 4 N at 1.90 to 2.03 Å, and one B atom has moved 3.5 Å away from it. At a charge of +6, it has 4 N at 1.86 to 1.95 Å, and one B atom has moved 3.5 Å away from it. At a charge of +1, with one unpaired electron and 63% of the atoms' spin on one W, it has 1 B at 1.89 Å and 3 N at 1.97 to 2.04 Å, and one B atom has moved 1.2 Å away from it. At a charge of 0, it has 1 B at 1.83 Å and 3 N at 2.03 Å, and one B atom has moved 1.2 Å away from it.", "At a charge of +1 the defect can capture an electron from the conduction-band bottom, which frees 2.69 eV. The atoms then move, by 1.5 amu^½ Å in mass-weighted distance, and give 0.75 eV to phonons, so the emission peaks at 1.94 eV. Of that relaxation, 0.24 eV is the correction for the cell's size, mostly for the ions' polarisation beyond it. The motion and its forces are only those within the cell. By the forces that set off that motion, the phonons' mean energy is 100 meV, and so the Huang–Rhys factor is 7.5. That makes the band 0.65 eV wide at half its height in the cold, and 0.66 eV at 300 K. The two states' parabolas cross 1.3 eV up, which is the classical barrier to capture without light. Any error in HSE06's gap passes into these energies. Stiff modes rule the phonons' mean energy, so the Huang–Rhys factor is a lower bound. This isn't the light of a transition within W's own d or f shells, which wasn't calculated. The electron is taken from its band's edge, though by this method it first traps itself in this crystal, by perhaps 0.32 eV, which would lower the zero-phonon line by as much. In our tests of an earlier version of this method in GaN, emission peaks were 0.15 to 0.9 eV too low, or 4 to 26% of its gap.", "Where W has a partly filled d or f shell, its levels are less sure, since r²SCAN misplaces such a shell. That near the valence-band top, and at so high a charge, (+6/+5) may not lie in the gap at all, given the error of the correction for the cell's size. At a charge of +6 the correction for the cell's size is 7.5 eV. It takes the charge as a point, and hasn't been tested here at so high a charge, so what rests on that state is less sure than usual.", "With the Fermi level less than 0.98 eV above the valence-band top its energy is below zero, so it would form until it had pushed the Fermi level back.", "The size correction reaches 7.5 eV in the first supercell, so the energy at a charge of +6, +5, +4 and +3 is less sure. The level (+6/+5) lies inside r²SCAN's own valence band, and would leave the gap if it moved with that edge to HSE06's. By this method, the last electron at a charge of −2 is bound hardly more deeply, if at all, than one that traps itself in the perfect crystal, which gains perhaps 0.32 eV with its self-interaction avoided. So it may belong or pass to the host, and that charge may not be stable. Its structure at a charge of −1 and −2 isn't described here, and may differ by bonds that are broken or made. HSE06 often makes so wide a gap too narrow, by a few tenths of an eV or, in the widest, by over 2 eV, so levels may lie further from one edge or both than is given, and one just inside the true gap may be missed. The edges' error also passes into the formation energies of charged states, and of those with a shallow or localised carrier.", "The chemical potentials rest on energies at 0 K in r²SCAN, by our DFT code, of the elements, the host and any competing phases, each relaxed within its symmetry and searched for lower magnetic states in small cells. Those phases were picked from lists of known and predicted crystals by earlier calculations and learned potentials' estimates, so one may have been missed. Unmeasured cells that seem to be only the host with a little of the guest weren't counted.", "At a charge of +6, +5, +4, −1 and −2 it has in effect taken one B's site in the first supercell, so the atom without a site is the host's."], "on HSE06": ["Our DFT code then relaxed the perfect cell and 18 of the defect's structures in HSE06, on the same lattice. The perfect cell's atoms moved by up to 0.01 Å, which gained 0.01 eV, and the defect's structures were given the same moves beforehand. The valence-band top and the gap of 5.04 eV are HSE06's by our DFT code for the crystal's own cell, whose atoms were relaxed likewise, but on a k-mesh and with its symmetry kept. That narrowed the gap by 0.04 eV.", "At each structure's end our DFT code searched for a lower electronic state, with the net spin free. The atoms were held in that search, so it can miss a state that is lower only once they have moved. For the states that count it found none more than 0.03 eV lower.", "Last, this hybrid relaxed the defect straight from each supplied structure. At +6, +5, +4, +3 and +2 that gave the state that counts, whose gain on relaxing is from there.", "With r²SCAN, VASP also relaxed the states that are stable or nearly so in a larger supercell, of 240 atoms whose images lie 14.4 Å apart, and corrected them likewise. That changed their energies by −0.10 eV at +6, −0.09 eV at +5, +0.02 eV at +4, +0.02 eV at +3, −0.03 eV at +2, −0.01 eV at +1, −0.07 eV at 0, −0.11 eV at −1, −0.08 eV at −2 and −0.02 eV at −3. HSE06 wasn't run in that cell, and its energies at those charges are given the same changes. A still larger cell might move a level by up to as much again, either way. Any other charge takes the change of the nearest one that was repeated.", "As the Fermi level rises through the gap, the defect's charge goes from +6 to +5, then +4, then +1, then 0, then −1, then −2, then −3. (+6/+5) lies 0.14 eV above the valence-band top and 4.90 eV below the conduction-band bottom. (+5/+4) lies 0.81 eV above the valence-band top and 4.24 eV below the conduction-band bottom. (+4/+1) lies 2.15 eV above the valence-band top and 2.90 eV below the conduction-band bottom. It takes more than one electron at once, but there the charge +3 lies 0.06 eV higher and +2 lies 0.04 eV higher, so near that a negative U isn't shown. (+1/0) lies 2.28 eV above the valence-band top and 2.76 eV below the conduction-band bottom. (0/−1) lies 4.38 eV above the valence-band top and 0.67 eV below the conduction-band bottom. (−1/−2) lies 4.61 eV above the valence-band top and 0.43 eV below the conduction-band bottom. (−2/−3) lies 5.03 eV above the valence-band top and 0.01 eV below the conduction-band bottom.", "Counting from the valence-band top, the study from r²SCAN's energies, in HSE06's gap of 5.08 eV on r²SCAN's structure, has (+6/+5) at 0.26 eV; (+5/+4) at 0.99 eV; (+4/+1) at 2.13 eV; (+1/0) at 2.39 eV; (0/−1) at 4.50 eV; (−1/−2) at 4.78 eV.", "At a charge of +4, with two unpaired electrons and 69% of the atoms' spin on one W, it has 4 N at 1.98 to 2.09 Å, and one B atom has moved 3.6 Å away from it. At a charge of +5, with one unpaired electron and 68% of the atoms' spin on one W, it has 4 N at 1.90 to 2.01 Å, and one B atom has moved 3.5 Å away from it. At a charge of +6, it has 4 N at 1.85 to 1.93 Å, and one B atom has moved 3.5 Å away from it. At a charge of +1, with one unpaired electron and 49% of the atoms' spin on one W, it has 1 B at 1.90 Å and 3 N at 1.96 to 2.03 Å, and one B atom has moved 1.2 Å away from it. At a charge of 0, it has 1 B at 1.84 Å and 3 N at 2.03 Å, and one B atom has moved 1.2 Å away from it.", "The defect's own relaxation in HSE06 gained 0.02 eV at +6, 0.02 eV at +5, 0.02 eV at +4, 0.01 eV at +3, 0.01 eV at +2, 0.02 eV at +1, 0.02 eV at 0, 0.01 eV at −1, 0.02 eV at −2, 0.03 eV at −3 and 0.02 eV at −4.", "At a charge of +1 the defect can capture an electron from the conduction-band bottom, which frees 2.76 eV. The atoms then move, by 1.5 amu^½ Å in mass-weighted distance, and give 0.76 eV to phonons, so the emission peaks at 2.00 eV. Of that relaxation, 0.24 eV is the correction for the cell's size, mostly for the ions' polarisation beyond it. The motion and its forces are only those within the cell. By the forces that set off that motion, the phonons' mean energy is 103 meV, and so the Huang–Rhys factor is 7.4. That makes the band 0.66 eV wide at half its height in the cold, and 0.67 eV at 300 K. The two states' parabolas cross 1.3 eV up, which is the classical barrier to capture without light. Any error in HSE06's gap passes into these energies. Stiff modes rule the phonons' mean energy, so the Huang–Rhys factor is a lower bound. This isn't the light of a transition within W's own d or f shells, which wasn't calculated. This hybrid's light, as it's calculated here, wasn't checked against measurement.", "Where W has a partly filled d or f shell, its levels are less sure, since its starting structures and spins come mostly from semilocal functionals, and a hybrid too can misplace such a shell. That near the valence-band top, and at so high a charge, (+6/+5) may not lie in the gap at all, given the error of the correction for the cell's size. That near the conduction-band bottom, and at so high a charge, (−2/−3) may not lie in the gap at all, given the error of the correction for the cell's size. At a charge of +6 the correction for the cell's size is 6.5 eV. It takes the charge as a point, and hasn't been tested here at so high a charge, so what rests on that state is less sure than usual.", "The charge −1 is stable by only 0.12 eV, which is within this method's error, so it may not be stable at all. In the study in r²SCAN, the last electron at a charge of −2 and −3 is bound hardly more deeply, if at all, than one that traps itself in the perfect crystal, which gains perhaps 0.32 eV with its self-interaction avoided. So it may belong or pass to the host, and those charges may not be stable. HSE06 often makes so wide a gap too narrow, by a few tenths of an eV or, in the widest, by over 2 eV, so levels may lie further from one edge or both than is given, and one just inside the true gap may be missed.", "At a charge of +6, +5, +4, −1, −2 and −3 it has in effect taken one B's site in the first supercell, so the atom without a site is the host's."], "on DD-RSH-CAM": ["Our DFT code then relaxed the perfect cell and 18 of the defect's structures in DD-RSH-CAM, on the same lattice. The perfect cell's atoms hardly moved. The valence-band top and the gap of 5.89 eV are DD-RSH-CAM's by our DFT code for the crystal's own cell, whose atoms were relaxed likewise, but on a k-mesh and with its symmetry kept. That hardly changed the gap. DD-RSH-CAM's share of exact exchange falls from 100% at short range to 23% at long range, which is the inverse of the crystal's electronic permittivity, and is half way between at 0.3 Å.", "At each structure's end our DFT code searched for a lower electronic state, with the net spin free. The atoms were held in that search, so it can miss a state that is lower only once they have moved. For the states that count it found none more than 0.03 eV lower.", "Last, this hybrid relaxed the defect straight from each supplied structure. At +6, +5, +4, +3 and +2 that gave the state that counts, whose gain on relaxing is from there.", "With r²SCAN, VASP also relaxed the states that are stable or nearly so in a larger supercell, of 240 atoms whose images lie 14.4 Å apart, and corrected them likewise. That changed their energies by −0.10 eV at +6, −0.09 eV at +5, +0.02 eV at +4, +0.02 eV at +3, −0.03 eV at +2, −0.01 eV at +1, −0.07 eV at 0, −0.11 eV at −1, −0.08 eV at −2 and −0.02 eV at −3. DD-RSH-CAM wasn't run in that cell, and its energies at those charges are given the same changes. A still larger cell might move a level by up to as much again, either way. Any other charge takes the change of the nearest one that was repeated.", "As the Fermi level rises through the gap, the defect's charge goes from +6 to +5, then +4, then +1, then 0, then −1, then −2, then −3. (+6/+5) lies 0.58 eV above the valence-band top and 5.32 eV below the conduction-band bottom. (+5/+4) lies 1.26 eV above the valence-band top and 4.63 eV below the conduction-band bottom. (+4/+1) lies 2.81 eV above the valence-band top and 3.08 eV below the conduction-band bottom. It takes more than one electron at once (negative U), and there the charge +3 lies 0.34 eV higher and +2 lies 0.11 eV higher. (+1/0) lies 2.87 eV above the valence-band top and 3.02 eV below the conduction-band bottom. (0/−1) lies 5.01 eV above the valence-band top and 0.88 eV below the conduction-band bottom. (−1/−2) lies 5.17 eV above the valence-band top and 0.72 eV below the conduction-band bottom. (−2/−3) lies 5.52 eV above the valence-band top and 0.37 eV below the conduction-band bottom.", "Counting from the valence-band top, the study from r²SCAN's energies, in HSE06's gap of 5.1 eV, has (+6/+5) at 0.26 eV; (+5/+4) at 0.99 eV; (+4/+1) at 2.13 eV; (+1/0) at 2.39 eV; (0/−1) at 4.50 eV; (−1/−2) at 4.78 eV. That puts (+6/+5) 4.82 eV, (+5/+4) 4.10 eV, (+4/+1) 2.95 eV, (+1/0) 2.69 eV, (0/−1) 0.58 eV and (−1/−2) 0.31 eV below HSE06's conduction-band bottom.", "At a charge of +4, with two unpaired electrons and 72% of the atoms' spin on one W, it has 4 N at 1.98 to 2.08 Å, and one B atom has moved 3.6 Å away from it. At a charge of +5, with one unpaired electron and 71% of the atoms' spin on one W, it has 4 N at 1.90 to 2.01 Å, and one B atom has moved 3.5 Å away from it. At a charge of +6, it has 4 N at 1.85 to 1.92 Å, and one B atom has moved 3.5 Å away from it. At a charge of +1, with one unpaired electron and 52% of the atoms' spin on one W, it has 1 B at 1.90 Å and 3 N at 1.96 to 2.04 Å, and one B atom has moved 1.2 Å away from it. At a charge of 0, it has 1 B at 1.84 Å and 3 N at 2.03 Å, and one B atom has moved 1.2 Å away from it.", "The defect's own relaxation in DD-RSH-CAM gained 0.05 eV at +6, 0.04 eV at +5, 0.03 eV at +4, 0.03 eV at +3, 0.02 eV at +2, 0.03 eV at +1, 0.03 eV at 0, 0.02 eV at −1, 0.03 eV at −2, 0.06 eV at −3 and 0.04 eV at −4.", "At a charge of +1 the defect can capture an electron from the conduction-band bottom, which frees 3.02 eV. The atoms then move, by 1.5 amu^½ Å in mass-weighted distance, and give 0.79 eV to phonons, so the emission peaks at 2.23 eV. Of that relaxation, 0.25 eV is the correction for the cell's size, mostly for the ions' polarisation beyond it. The motion and its forces are only those within the cell. By the forces that set off that motion, the phonons' mean energy is 103 meV, and so the Huang–Rhys factor is 7.7. That makes the band 0.67 eV wide at half its height in the cold, and 0.69 eV at 300 K. The two states' parabolas cross 1.6 eV up, which is the classical barrier to capture without light. Any error in DD-RSH-CAM's gap passes into these energies. Stiff modes rule the phonons' mean energy, so the Huang–Rhys factor is a lower bound. This isn't the light of a transition within W's own d or f shells, which wasn't calculated. This hybrid's light, as it's calculated here, wasn't checked against measurement.", "Where W has a partly filled d or f shell, its levels are less sure, since its starting structures and spins come mostly from semilocal functionals, and a hybrid too can misplace such a shell. At a charge of +6 the correction for the cell's size is 6.6 eV. It takes the charge as a point, and hasn't been tested here at so high a charge, so what rests on that state is less sure than usual.", "The charge −1 is stable by only 0.08 eV, which is within this method's error, so it may not be stable at all. In the study in r²SCAN, the last electron at a charge of −2 and −3 is bound hardly more deeply, if at all, than one that traps itself in the perfect crystal, which gains perhaps 0.32 eV with its self-interaction avoided. So it may belong or pass to the host, and those charges may not be stable.", "At a charge of +6, +5, +4, −1, −2 and −3 it has in effect taken one B's site in the first supercell, so the atom without a site is the host's."]}, "run_times": ["HSE06 single point, with a search for lower states, in our DFT code, 2 runs (96 to 97 atoms): 124 to 156 s each on 8 vCPUs (AMD EPYC).", "HSE06 relaxation, with a search for lower states, in our DFT code, 15 runs (96 to 97 atoms): 151 to 3,154 s each on 8 vCPUs (AMD EPYC, Intel Xeon).", "HSE06 band edges of the host in our DFT code (16 atoms): 18 s on 16 vCPUs (AMD EPYC).", "HSE06 relaxation of the host's own cell in our DFT code (16 atoms): 50 s on 8 vCPUs (AMD EPYC).", "HSE06 band edges of the host in our DFT code (16 atoms): 128 s on 8 vCPUs (Intel Xeon).", "DD-RSH-CAM single point, with a search for lower states, in our DFT code, 2 runs (96 to 97 atoms): 243 to 254 s each on 8 vCPUs (AMD EPYC, Intel Xeon).", "DD-RSH-CAM relaxation, with a search for lower states, in our DFT code, 15 runs (96 to 97 atoms): 151 to 11,856 s each on 8 vCPUs (AMD EPYC, Intel Xeon).", "DD-RSH-CAM band edges of the host in our DFT code (16 atoms): 27 s on 16 vCPUs (AMD EPYC).", "DD-RSH-CAM relaxation of the host's own cell in our DFT code (16 atoms): 93 s on 8 vCPUs (AMD EPYC).", "DD-RSH-CAM band edges of the host in our DFT code (16 atoms): 83 s on 8 vCPUs (AMD EPYC).", "HSE06 relaxation, with a search for lower states, in our DFT code, 5 runs (97 atoms): 16 to 37 s each on one H100.", "DD-RSH-CAM relaxation, with a search for lower states, in our DFT code, 5 runs (97 atoms): 30 to 60 s each on one H100.", "HSE06 single point of a reference in our DFT code (1 atoms): 24 s on 8 vCPUs (AMD EPYC).", "r²SCAN single point, with a search for lower states, in our DFT code, 8 runs (96 to 97 atoms): 30 to 188 s each on 8 vCPUs (AMD EPYC, AMD EPYC 9755, Intel Xeon).", "r²SCAN single point of a reference in our DFT code (1 atoms): 6 s on 8 vCPUs (AMD EPYC).", "G₀W₀ of the host in our DFT code (16 atoms): 20 s on 16 vCPUs (AMD EPYC).", "G₀W₀ of a doped supercell in our DFT code, 2 runs (97 atoms): 71 to 89 s each on 16 vCPUs (AMD EPYC, AMD EPYC 9755)."]}